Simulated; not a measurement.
{"formula": "C14H13Cl2NO3", "space_group": "P-1", "property": "band gap", "method": {"name": "HSE06, without phonons or spin–orbit coupling, but for the values that name the coupling", "program": "dft", "known_error": ""}, "values": {"band_gap_eV": 3.31, "gap_type": "direct", "valence_top_at": "Γ", "conduction_bottom_at": "Γ", "least_direct_gap_eV": 3.31, "band_gap_with_spin_orbit_eV": 3.31}, "structure": {"cell": {"a": 8.327, "b": 8.96, "c": 11.496, "alpha": 63.91, "beta": 74.61, "gamma": 61.65}, "sites": [["C", "2i", 0.0034, 0.141, 0.1061], ["C", "2i", 0.0508, 0.5764, 0.8103], ["C", "2i", 0.1386, 0.8242, 0.7827], ["C", "2i", 0.1343, 0.3109, 0.1516], ["C", "2i", 0.1568, 0.1835, 0.1036], ["C", "2i", 0.2041, 0.6297, 0.7921], ["C", "2i", 0.247, 0.4877, 0.4281], ["C", "2i", 0.2472, 0.3863, 0.3651], ["C", "2i", 0.27, 0.1676, 0.7645], ["C", "2i", 0.2951, 0.6338, 0.3546], ["C", "2i", 0.2936, 0.4282, 0.2322], ["C", "2i", 0.2956, 0.3251, 0.1594], ["C", "2i", 0.347, 0.6763, 0.2231], ["C", "2i", 0.3467, 0.5718, 0.1633], ["H", "2i", 0.0598, 0, 0.1125], ["H", "2i", 0.057, 0.7715, 0.9882], ["H", "2i", 0.0769, 0.9207, 0.6903], ["H", "2i", 0.1627, 0.1969, 0.7098], ["H", "2i", 0.2127, 0.4536, 0.5315], ["H", "2i", 0.255, 0.8471, 0.7853], ["H", "2i", 0.2601, 0.073, 0.8637], ["H", "2i", 0.2926, 0.6066, 0.7072], ["H", "2i", 0.2886, 0.5331, 0.875], ["H", "2i", 0.3895, 0.7868, 0.1689], ["H", "2i", 0.3872, 0.6037, 0.0604], ["H", "2i", 0.404, 0.1088, 0.7175], ["H", "2i", 0.4034, 0.1396, 0.0601], ["O", "2i", 0.2565, 0.3324, 0.7644], ["O", "2i", 0.3164, 0.0908, 0.0564], ["O", "2i", 0.4466, 0.2512, 0.1037], ["N", "2i", 0.0749, 0.4279, 0.8028], ["Cl", "2i", 0.1895, 0.2021, 0.4556], ["Cl", "2i", 0.2937, 0.7657, 0.4295]], "relaxed_in": "r²SCAN+rVV10", "starting_structure": "a measured one from the Crystallography Open Database"}, "ground_state": {"method": "r²SCAN+rVV10", "program": "dft", "energy_above_hull_meV_per_atom": 321, "band_gap_eV": 2.41, "magnetic_order": "none"}, "notes_on_the_results": {"notes": ["Spin–orbit coupling doesn't change the gap in r²SCAN on this structure, and so is taken not to change HSE06's.", "The remaining notes are on the crystal's structure and ground state.", "Its volume ends 7% smaller than in the measured structure from which it began. The calculation leaves out thermal and zero-point expansion."]}, "run_times": {"this_property": ["HSE06 single point with band energies (66 atoms, 18 k-points, bands at 6 k-points): 58 s on 32 vCPUs (Intel Xeon).", "r²SCAN single point, 2 runs (66 atoms): 10 s (18 k-points) and 20 s (75 k-points) on 16 vCPUs (AMD EPYC).", "r²SCAN single point with band energies, 2 runs (66 atoms, 18 k-points): 10 s (bands at 8 k-points) and 37 s (bands at 96 k-points) on 16 vCPUs (AMD EPYC).", "r²SCAN+SOC single point with band energies (66 atoms, 18 k-points, with a search for the band edges over many further k-points): 29 s on 16 vCPUs (AMD EPYC).", "Together these used 59 vCPU-minutes.", "Of these, the runs added for a study of the band edges with spin–orbit coupling (methods run: r²SCAN, r²SCAN+SOC) used 28 vCPU-minutes.", "A calculation may also rest on runs that weren't added for it."]}}